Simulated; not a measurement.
{"material": "amorphous SrO on 4H-SiC", "family": "amorphous insulators on GaN and silicon carbide", "design": {"channel": "4H-SiC", "host": "Sr", "guest": null, "share": 0.1, "nitrogen": 0}, "what": "one cell of amorphous SrO", "formula": "Sr50O50", "method": "Quenched from the melt with the learned potential PET-MAD, which also gave the vibrations, and relaxed with its cell in r²SCAN (our DFT code). The gap with vibrations is from one snapshot, so its difference from the gap at rest is noisy. A gap is at Γ. It passes over one filled level for every 20 anions, and up to as many empty ones that are spread over fewer than ten atoms. Our DFT code is version 0.2.0, and VASP is version 6.6.1, in our patched build r10. PET-MAD gives forces in two ways, as the gradient of its energy and by a quicker direct prediction, which needn't agree with it. This cell was quenched with the gradient, and the glasses in the method's own check against measurements with the direct forces. The optical permittivity is from r²SCAN in VASP.", "check_against_measurements": {"summary": "Barriers for holes were compared with 18 photoemission values from three groups, mostly of simple oxides on GaN. A change of insulator within one group's values was 0.63 eV off, against 1.03 eV for predicting no change, but among the metal oxides alone it was hardly better than predicting no change. Barriers for electrons failed the same check (1.6 eV off, no better than no change), and oxynitrides, the interface's own dipole and the other properties are unchecked.", "properties": {"barrier for holes": {"bar": "missed, with an error in a change of 0.63 eV, where 0.5 was allowed and predicting no change gives 1.03", "least_change_taken_as_resolved": "0.65 eV"}}, "failed": {"barrier for electrons": "an error in a change of 1.63 eV, against a bar of 0.50 and 1.60 for predicting no change"}}, "known_limit": "Against 12 measured cases on GaN and SiC, ten of this method's conduction edges were within about 0.8 eV, as often high as low. MgO's was about 3 eV too low, and that of an oxide of Al and Ti 1.5 eV too high. So a change in the barrier for electrons between insulators was no better than predicting none.", "caveats": ["By our own rule, a cell is partly crystallised if its cations' strongest Bragg peak is over half a perfect crystal's. Glassy ones have 0.15 to 0.4 of it, and some lie between.", "The hybrid's gaps of these glasses can miss those of real films by about 2 eV either way. Silica's is 9.9 eV against a measured 8.9 (Afanas'ev and Stesmans, 2000), and MgO's barriers on GaN are 2.3 eV for holes and 0.1 for electrons, against a measured 1.2 and 2.8 (Supardan and colleagues, 2019)."], "quench_ps": 13.8, "partly_crystallised": false, "density_g_cm3": 4.224, "optical_permittivity_zz": 3.389, "gap_ev": {"r2scan": 2.293, "hse06": 3.182, "dielectric_dependent_pbe0": 4.262, "dielectric_dependent_pbe0_with_vibrations": 4.104}, "cations": {"Sr": {"anions_around": 4.96, "median_bond_angstrom": 2.496}}, "largest_force_left_ev_angstrom": 0.021, "structure_from_learned_potential": {"lattice_angstrom": [[12.666, 0.0, 0.0], [0.0, 12.666, 0.0], [0.0, 0.0, 12.666]], "sites_fractional": [["Sr", 0.2885, 0.0428, 0.153], ["Sr", 0.4503, 0.1919, 0.3895], ["Sr", 0.6741, 0.0651, 0.0211], ["Sr", 0.5312, 0.6495, 0.6665], ["Sr", 0.3289, 0.8508, 0.9539], ["Sr", 0.9668, 0.2375, 0.7371], ["O", 0.4996, 0.9608, 0.0118], ["Sr", 0.8467, 0.0065, 0.8141], ["O", 0.9234, 0.6155, 0.845], ["O", 0.2953, 0.2452, 0.8132], ["O", 0.0847, 0.3469, 0.0474], ["O", 0.1844, 0.5594, 0.1074], ["O", 0.4417, 0.0066, 0.7573], ["Sr", 0.1653, 0.2194, 0.4893], ["Sr", 0.3786, 0.1604, 0.6552], ["O", 0.2947, 0.8138, 0.4688], ["O", 0.0035, 0.1101, 0.8856], ["O", 0.2823, 0.1177, 0.3318], ["Sr", 0.4676, 0.7525, 0.4122], ["O", 0.0522, 0.6123, 0.3526], ["Sr", 0.7773, 0.5051, 0.7429], ["O", 0.5466, 0.8323, 0.5938], ["Sr", 0.2398, 0.2835, 0.2317], ["O", 0.0764, 0.3464, 0.6197], ["Sr", 0.064, 0.9674, 0.0256], ["O", 0.406, 0.3595, 0.2885], ["Sr", 0.6989, 0.016, 0.2954], ["Sr", 0.2259, 0.6403, 0.4782], ["O", 0.5977, 0.6215, 0.4816], ["O", 0.2392, 0.0153, 0.9547], ["O", 0.8847, 0.8196, 0.4048], ["Sr", 0.7832, 0.703, 0.9537], ["O", 0.6479, 0.6435, 0.0768], ["Sr", 0.7672, 0.5604, 0.1949], ["O", 0.3516, 0.5634, 0.616], ["Sr", 0.6567, 0.4301, 0.004], ["Sr", 0.9102, 0.9926, 0.5295], ["Sr", 0.4692, 0.5275, 0.2002], ["O", 0.8768, 0.5382, 0.5765], ["O", 0.6272, 0.2462, 0.9802], ["Sr", 0.0038, 0.7635, 0.7544], ["Sr", 0.4186, 0.1193, 0.9131], ["O", 0.3283, 0.3065, 0.5351], ["O", 0.0397, 0.0785, 0.4337], ["Sr", 0.9943, 0.1548, 0.2741], ["Sr", 0.9561, 0.4709, 0.9701], ["Sr", 0.7222, 0.2142, 0.5244], ["Sr", 0.496, 0.6259, 0.9468], ["Sr", 0.3683, 0.8793, 0.645], ["O", 0.1535, 0.8077, 0.8564], ["Sr", 0.0287, 0.5088, 0.7144], ["O", 0.1027, 0.6615, 0.6305], ["O", 0.6026, 0.8477, 0.3048], ["Sr", 0.2629, 0.3918, 0.6933], ["O", 0.6303, 0.4319, 0.195], ["O", 0.8456, 0.4039, 0.108], ["O", 0.8295, 0.121, 0.1588], ["O", 0.4555, 0.4583, 0.0205], ["Sr", 0.9188, 0.2326, 0.0276], ["Sr", 0.5669, 0.8135, 0.1267], ["Sr", 0.7157, 0.4774, 0.4894], ["Sr", 0.6892, 0.2447, 0.7889], ["O", 0.59, 0.1607, 0.257], ["O", 0.363, 0.6062, 0.3463], ["O", 0.6807, 0.3764, 0.6402], ["O", 0.8118, 0.335, 0.4007], ["Sr", 0.6135, 0.0132, 0.6305], ["Sr", 0.2557, 0.6607, 0.7541], ["Sr", 0.1739, 0.1978, 0.9621], ["Sr", 0.263, 0.4336, 0.9894], ["O", 0.5405, 0.1598, 0.5541], ["O", 0.7303, 0.0086, 0.4766], ["O", 0.6635, 0.0604, 0.8225], ["Sr", 0.2599, 0.6952, 0.2086], ["O", 0.8614, 0.3548, 0.8474], ["O", 0.7549, 0.8867, 0.9472], ["O", 0.9251, 0.6396, 0.1028], ["O", 0.1082, 0.1069, 0.1352], ["O", 0.9747, 0.9313, 0.6969], ["Sr", 0.0459, 0.4732, 0.2046], ["Sr", 0.4971, 0.2809, 0.1325], ["Sr", 0.1456, 0.9993, 0.7697], ["Sr", 0.4203, 0.4566, 0.4596], ["O", 0.6473, 0.6114, 0.8275], ["O", 0.1259, 0.8194, 0.1326], ["O", 0.239, 0.038, 0.6064], ["O", 0.4029, 0.7288, 0.0924], ["O", 0.4174, 0.7499, 0.8098], ["O", 0.8249, 0.1438, 0.6689], ["Sr", 0.2017, 0.975, 0.4347], ["Sr", 0.0913, 0.6802, 0.9978], ["O", 0.177, 0.5148, 0.8389], ["Sr", 0.7407, 0.2853, 0.2333], ["Sr", 0.7002, 0.8079, 0.46], ["Sr", 0.5731, 0.8934, 0.8459], ["Sr", 0.964, 0.6835, 0.5007], ["Sr", 0.98, 0.76, 0.2439], ["Sr", 0.9753, 0.4045, 0.4625], ["O", 0.3318, 0.2088, 0.0763], ["O", 0.0829, 0.3235, 0.3317]]}, "structure_after_r2scan": {"lattice_angstrom": [[12.559, -0.331, -0.383], [-0.331, 12.874, -0.004], [-0.383, -0.004, 12.617]], "sites_fractional": [["Sr", 0.2638, 0.0311, 0.1644], ["Sr", 0.4458, 0.2021, 0.4163], ["Sr", 0.6896, 0.0741, 0.0019], ["Sr", 0.5333, 0.6475, 0.6692], ["Sr", 0.3323, 0.8643, 0.9398], ["Sr", 0.9665, 0.2351, 0.7337], ["O", 0.5254, 0.9688, 0.021], ["Sr", 0.8499, 0.0072, 0.8046], ["O", 0.9338, 0.6264, 0.8493], ["O", 0.2875, 0.2202, 0.8106], ["O", 0.1075, 0.3504, 0.0596], ["O", 0.1531, 0.5845, 0.0945], ["O", 0.3962, 0.9856, 0.7943], ["Sr", 0.1697, 0.2139, 0.4938], ["Sr", 0.3854, 0.1443, 0.6718], ["O", 0.2883, 0.8079, 0.4627], ["O", 0.9904, 0.1219, 0.8958], ["O", 0.2807, 0.1179, 0.3401], ["Sr", 0.4606, 0.7492, 0.4178], ["O", 0.0378, 0.5989, 0.3553], ["Sr", 0.7755, 0.4941, 0.7394], ["O", 0.5498, 0.8309, 0.5959], ["Sr", 0.2357, 0.2737, 0.2303], ["O", 0.083, 0.3413, 0.6203], ["Sr", 0.041, 0.9815, 0.029], ["O", 0.4098, 0.3619, 0.2975], ["Sr", 0.6725, 0.0256, 0.2823], ["Sr", 0.2198, 0.634, 0.4732], ["O", 0.5898, 0.613, 0.4782], ["O", 0.2189, 0.0118, 0.9692], ["O", 0.8848, 0.8129, 0.4084], ["Sr", 0.7805, 0.7033, 0.9473], ["O", 0.6457, 0.6514, 0.0766], ["Sr", 0.7792, 0.5648, 0.1823], ["O", 0.3519, 0.5678, 0.6116], ["Sr", 0.6228, 0.4251, 0.9885], ["Sr", 0.9146, 0.9852, 0.5247], ["Sr", 0.4809, 0.5272, 0.2108], ["O", 0.8744, 0.5311, 0.5783], ["O", 0.5986, 0.239, 0.9748], ["Sr", 0.0097, 0.7631, 0.7406], ["Sr", 0.4245, 0.1227, 0.9367], ["O", 0.3417, 0.2983, 0.5486], ["O", 0.0427, 0.071, 0.4325], ["Sr", 0.9843, 0.1553, 0.282], ["Sr", 0.9739, 0.4825, 0.9708], ["Sr", 0.7219, 0.2104, 0.4954], ["Sr", 0.492, 0.6282, 0.9485], ["Sr", 0.3669, 0.8709, 0.6427], ["O", 0.1667, 0.8003, 0.8432], ["Sr", 0.0268, 0.4986, 0.7176], ["O", 0.1035, 0.6536, 0.6261], ["O", 0.5833, 0.8487, 0.3051], ["Sr", 0.269, 0.3786, 0.703], ["O", 0.6376, 0.432, 0.1852], ["O", 0.8755, 0.4147, 0.1164], ["O", 0.8184, 0.1306, 0.1558], ["O", 0.4448, 0.4641, 0.0308], ["Sr", 0.9411, 0.24, 0.0366], ["Sr", 0.567, 0.8135, 0.1249], ["Sr", 0.715, 0.4735, 0.4749], ["Sr", 0.667, 0.2309, 0.7467], ["O", 0.605, 0.1886, 0.3077], ["O", 0.3527, 0.6038, 0.3373], ["O", 0.6792, 0.3707, 0.6186], ["O", 0.8229, 0.3399, 0.3969], ["Sr", 0.6393, 0.004, 0.6147], ["Sr", 0.258, 0.6527, 0.7545], ["Sr", 0.1821, 0.199, 0.9651], ["Sr", 0.2529, 0.4626, 0.0029], ["O", 0.5517, 0.1525, 0.5825], ["O", 0.7339, 0.0037, 0.4564], ["O", 0.6611, 0.0563, 0.8066], ["Sr", 0.2639, 0.7063, 0.1994], ["O", 0.8936, 0.3711, 0.8316], ["O", 0.7637, 0.886, 0.9282], ["O", 0.9126, 0.6751, 0.0983], ["O", 0.092, 0.121, 0.1383], ["O", 0.9821, 0.9361, 0.7009], ["Sr", 0.0536, 0.4681, 0.2121], ["Sr", 0.5004, 0.2765, 0.1599], ["Sr", 0.169, 0.001, 0.772], ["Sr", 0.4178, 0.4631, 0.4666], ["O", 0.6399, 0.576, 0.8349], ["O", 0.1285, 0.8456, 0.1518], ["O", 0.2498, 0.0281, 0.5997], ["O", 0.3964, 0.7328, 0.0768], ["O", 0.4299, 0.7454, 0.8045], ["O", 0.8162, 0.1378, 0.6552], ["Sr", 0.1991, 0.9693, 0.4298], ["Sr", 0.0736, 0.7174, 0.0003], ["O", 0.1887, 0.4977, 0.8294], ["Sr", 0.7545, 0.2969, 0.2255], ["Sr", 0.7, 0.806, 0.4478], ["Sr", 0.5689, 0.8982, 0.8455], ["Sr", 0.9585, 0.6725, 0.4992], ["Sr", 0.9863, 0.7647, 0.2524], ["Sr", 0.9874, 0.4103, 0.462], ["O", 0.3371, 0.1912, 0.0923], ["O", 0.0878, 0.3184, 0.3374]]}, "run_times": ["r²SCAN and HSE06 on the channel's crystal in our DFT code (8 atoms): 8 s on 16 vCPUs (Intel Xeon).", "melt and quench of the insulator on the channel with PET-MAD, 10 runs (274 atoms): 671 to 1,560 s each on 16 vCPUs (AMD EPYC, Intel Xeon).", "r²SCAN relaxation of the stack in our DFT code, 10 runs (370 atoms): 240 to 787 s each on 16 vCPUs (AMD EPYC, Intel Xeon).", "melt, quench and vibrations of the glass with PET-MAD, on its energy's gradient, 6 runs (100 atoms): 2,763 to 3,463 s each on 4 vCPUs (AMD EPYC).", "r²SCAN relaxation of the glass in our DFT code, 6 runs (100 atoms): 162 to 831 s each on 16 vCPUs (AMD EPYC, Intel Xeon).", "levels of the glass in our DFT code, once with HSE06 and twice with dielectric-dependent PBE0, 6 runs (100 atoms): 266 to 469 s each on 16 vCPUs (AMD EPYC, Intel Xeon)."]}